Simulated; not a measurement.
{"formula": "YBiO3", "space_group": "Pnma", "property": "relaxed structure and formation energy", "method": {"name": "r²SCAN", "program": "dft", "known_error": "On oxides and halides in our tests, it missed measured formation enthalpies by 0.07 eV per atom and volumes by 1% on average. Its competing phases and elements may have used any of our builds. Put on one zero, their energies agreed within 0.13 meV per atom in nine of ten, but about one magnetic run in fifty ended in another state."}, "notes": ["A learned potential took the relaxation's first steps, and DFT finished it. No distortion of lower symmetry was looked for, except any that an order of spins or orbitals brings, so the crystal may be unstable against one.", "The values with spin–orbit coupling rest on a further run, with no atom moved. All the others leave it out. In our tests on four compounds of Pb, formation energies lay 0.12 eV per atom below measured enthalpies on average without the coupling, and 0.03 below with it.", "The hull is built from a list of measured and predicted phases of these elements, in the same method. Most of those were relaxed by a learned potential and then loosely by DFT, which in a few left the potential's cell as it was.", "In our tests the cohesive energies of 22 transition metals missed by 0.4 eV per atom on average, and a compound carries its elements' errors in proportion.", "Without spin–orbit coupling, which lowers free atoms of Tl, Pb, Bi and Po, the cohesive energy is too high.", "A label such as O1 counts that element's sites, in the structure's order.", "The formation energy is relative to hcp Y (ferromagnetic in r²SCAN, unlike the real metal; the moments lower that metal by about 40 meV per Y atom), rhombohedral Bi and O₂ molecules.", "With spin–orbit coupling a gap in r²SCAN is usually too narrow, so it needn't be nearer the real one than the gap without."], "structure": {"cell": {"a": 6.233, "b": 8.395, "c": 5.755}, "sites": [["Y", "4a", 0, 0, 0], ["Bi", "4c", 0.0302, 0.25, 0.4875], ["O", "4c", 0.4486, 0.25, 0.6484], ["O", "8d", 0.1798, 0.567, 0.6638]], "relaxed_in": "r²SCAN", "before_relaxation": {"source": "a calculated one from the Alexandria database", "space_group": "Pnma", "cell": {"a": 6.259, "b": 8.485, "c": 5.821}, "sites": [["Y", "4a", 0, 0, 0], ["Bi", "4c", 0.0328, 0.25, 0.4887], ["O", "4c", 0.4448, 0.25, 0.6453], ["O", "8d", 0.1806, 0.5673, 0.6671]]}}, "values": {"formation_energy_eV_per_atom": -2.545, "energy_above_hull_meV_per_atom": 53, "cohesive_energy_eV_per_atom": 5.53, "band_gap_eV": 3.35, "gap_is_direct": true, "least_direct_gap_eV": 3.35, "density_g_per_cm3": 7.63, "volume_Å3_per_atom": 15.06, "magnetic_order": "none", "formation_energy_with_spin_orbit_eV_per_atom": -2.459, "band_gap_with_spin_orbit_eV": 2.95, "least_direct_gap_with_spin_orbit_eV": 2.95, "dimensions_of_bonding": 3, "is_polar": false, "nearest_neighbours_Å": {"Bi–O": 2.16, "Y–O": 2.28}, "neighbours": {"Y": "6 O (2 at 2.28, 2 at 2.29 and 2 at 2.31 Å) [YO₆ octahedron]", "Bi": "8 O (3 at 2.16 to 2.20 and 5 at 2.77 to 3.02 Å) [BiO₃ trigonal pyramid]", "O1": "2 Bi at 2.16 and 2.77 Å and 2 Y at 2.29 Å", "O2": "3 Bi (1 at 2.20, 1 at 3.00 and 1 at 3.02 Å) and 2 Y at 2.28 and 2.31 Å"}, "shortest_distances_of_other_pairs_Å": {"Y–Bi": 3.51}, "lowest_mixture_of_other_formulas": [{"formula": "Y3Bi5O12", "space_group": "I-43m", "share_of_atoms": 0.8, "formation_energy_eV_per_atom": -2.28, "structure_is_by_analogy": true}, {"formula": "Y2O3", "space_group": "Ia-3", "share_of_atoms": 0.2, "formation_energy_eV_per_atom": -3.871, "structure_is_from": "the Materials Project"}], "energy_above_that_mixture_meV_per_atom": 53}, "measured": ["Measured on YBiO3 (defective fluorite-type cubic, Fm-3m): smallest direct gap 3.6 eV (film, spectroscopic ellipsometry and optical transmission)."], "notes_on_the_results": {"notes": ["Through its 6 O, Y shares faces with 2 Bi, edges with 4 Bi, and corners with 6 Y (Y–O–Y 133 to 135°) and 2 Bi. Through its 8 O, Bi shares faces with 2 Y, edges with 4 Y and 4 Bi, and corners with 2 Y and 6 Bi.", "Another structure of this formula, one built by analogy in space group C2/c, lies 2 meV per atom below the crystal, which counts as a tie, and its volume is about 9% larger.", "No moments survive from a start with parallel spins.", "The band gap is direct, at Γ.", "Without spin–orbit coupling, a wide gap in r²SCAN of an oxide of Bi is typically within about 10% of the measured edge of absorption."]}, "run_times": {"relaxation_and_ground_state": ["The learned potential PET-MAD, first guess at the structure, which DFT may not use (20 atoms): 14 s on 4 vCPUs (Intel Xeon).", "r²SCAN single point, 3 runs (20 atoms): from 11 s (24 k-points) to 24 s (36 k-points, spin-polarised) on 4 vCPUs, summing to 58 s.", "r²SCAN relaxation (20 atoms, 36 k-points, 6 steps): 6 s on 16 vCPUs (AMD EPYC).", "r²SCAN single point with band energies (20 atoms, 36 k-points, bands at 72 k-points): 6 s on 16 vCPUs (AMD EPYC).", "r²SCAN single point with band energies (20 atoms, 36 k-points, bands at 14 k-points): 14 s on 4 vCPUs (AMD EPYC).", "r²SCAN+SOC single point with band energies, 2 runs (20 atoms, 24 k-points): 13 s (bands at 13 k-points) and 15 s (with a search for the band edges over many further k-points) on 16 vCPUs (AMD EPYC).", "Together these used 16 vCPU-minutes."]}}